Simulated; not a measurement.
{"formula": "Tl2MnHf2S6", "space_group": "C2/m", "property": "orbital make-up of the electronic states", "method": {"name": "r²SCAN, with Löwdin's projections of the states", "program": "our DFT code", "known_error": "In our tests on 61 crystals, our DFT code and VASP agreed within 0.05 eV on a centre and 1 point on a share nine times in ten, but another choice of orbitals often changes a share by 10 to 60% of itself, and typically moves a centre by 0.1 eV, or by 0.3 for an early metal's d and 0.7 for a metal's p."}, "notes": ["Our DFT code projects the states on free atoms' orbitals, made orthogonal by Löwdin's method, and our own script averages over energy, so counts and shares are approximate.", "A shell's centre is the mean energy of the middle 80% of its filled states, over all its element's atoms, and its marks are the means around their 10% and 90% points. Its count includes its share of the bonds, so a formally empty shell has one too.", "Energies are from the valence-band top, and states are counted down to −12 eV, or −17 for Tl 6s, Tl 6p, Hf 5d and S 3p. A shell may have gaps between its marks, so its centre is a mean and needn't be a level. Weight in a distant band can pull a mark far out, and the centre too.", "The shares of the highest filled and the lowest empty state are means over any states that are degenerate with them. Those within 0.3 eV can differ, since a flatter band nearby can outweigh that state.", "The rest of the states lies in shells that aren't named, such as most elements' outer s, or in no orbital, as between the atoms. Most metals' empty p shells aren't projected on, so their neighbours' counts and shares take in part of that weight.", "These states are calculated without spin–orbit coupling, which would split Hf 5d and Tl 6p.", "The remaining notes are on the crystal's structure and ground state.", "r²SCAN can choose the wrong magnetic order, or give one to a crystal that really has none."], "caution": "The crystal's structure or ground state is in some doubt; see the notes after the results.", "values": {"filled_shells": {"Tl 6s": {"electrons_per_atom": 1.9, "centre_eV": -4.64, "lower_mark_eV": -6.3, "upper_mark_eV": -1.5}, "Tl 6p": {"electrons_per_atom": 0.9, "centre_eV": null, "lower_mark_eV": null, "upper_mark_eV": -1.5}, "Mn 3d": {"electrons_per_atom": 5.3, "centre_eV": -2.61, "lower_mark_eV": -3.9, "upper_mark_eV": -0.6}, "Hf 5d": {"electrons_per_atom": 2.6, "centre_eV": null, "lower_mark_eV": null, "upper_mark_eV": -1.8}, "S 3p": {"electrons_per_atom": 4.7, "centre_eV": -2.77, "lower_mark_eV": -4.7, "upper_mark_eV": -1.0}}, "shares_within_0.3_eV_of_the_valence_band_top_percent": {"S 3p": 56, "Mn 3d": 29, "Hf 5d": 6, "Tl 6p": 3, "Tl 6s": 3, "the rest": 3}, "shares_within_0.3_eV_of_the_conduction_band_bottom_percent": {"Hf 5d": 57, "Tl 6p": 11, "Mn 3d": 11, "S 3p": 11, "the rest": 10}, "shares_of_the_highest_filled_state_percent": {"S 3p": 63, "Mn 3d": 26, "Hf 5d": 5, "Tl 6s": 3, "Tl 6p": 1, "the rest": 2}, "shares_of_the_lowest_empty_state_percent": {"Hf 5d": 54, "Tl 6p": 23, "Mn 3d": 6, "S 3p": 6, "the rest": 12}}, "structure": {"cell": {"a": 6.412, "b": 11.126, "c": 7.886, "beta": 105.32}, "sites": [["Tl", "4g", 0, 0.1642, 0], ["Mn", "2c", 0, 0, 0.5], ["Hf", "4h", 0, 0.3332, 0.5], ["S", "4i", 0.2789, 0, 0.3141], ["S", "8j", 0.232, 0.1707, 0.6882]], "relaxed_in": "r²SCAN", "starting_structure": "a calculated one from the Alexandria database"}, "ground_state": {"method": "r²SCAN", "program": "our DFT code", "energy_above_hull_meV_per_atom": 0, "magnetic_order": "antiferromagnetic"}, "notes_on_the_results": {"notes": ["Part of Tl 6p lies far down, among the s bands, which pull its lower mark down to −12.8 eV, and can pull its centre too, which comes out at −5.38 eV, so neither is given as a value.", "Part of Hf 5d lies far down, among the s bands, which pull its lower mark down to −12.0 eV, and can pull its centre too, which comes out at −4.19 eV, so neither is given as a value.", "The remaining notes are on the crystal's structure and ground state.", "Without a U, the gap in r²SCAN of a compound with moments on an open d shell can be several times too narrow."]}, "run_times": {"this_property": ["Our DFT code, r²SCAN single point with density of states (22 atoms, 48 k-points, 378-point k-mesh for the density of states, spin-polarised): 4.2 min on 16 vCPUs (Intel Xeon)."]}}